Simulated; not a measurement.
{"material": "amorphous Si₀.₆La₀.₄O₁.₈ on monolayer MoTe₂", "family": "amorphous insulators on monolayer channels", "design": {"channel": "MoTe2", "host": "Si", "guest": "La", "share": 0.4, "nitrogen": 0}, "what": "one periodic stack of amorphous Si₀.₆La₀.₄O₁.₈ and monolayer MoTe₂, with two interfaces", "formula": "La20Mo12H8O94Si30Te24", "method": "A stack is periodic, with one perfect trigonal prismatic sheet of 12 formula units between the two faces of a film of the insulator. The film was melted and quenched alone by the learned potential PET-MAD, with every mass set to 25 u, and four hydrogens on each face, which extra anions balance (two H₂O in an oxide). Restraints kept it within 21 Å, the anions apart, and each hydrogen on an anion near its face. That potential, with D3's dispersion, laid the sheet on the film and set the stack's height. Then r²SCAN+rVV10 relaxed its atoms for up to about eight steps at Γ, and r²SCAN at one other k-point lined up the sheet and the film's middle by the potentials at their atoms. The insulator's edges are medians over 6 cells of the glass alone, which PET-MAD quenched and r²SCAN relaxed. They are from PBE0 with 1/ε∞ of exact exchange, in one snapshot of PET-MAD's zero-point and 300 K vibrations. The sheet is cut from the 2H crystal, as r²SCAN+rVV10 relaxes that. Its edges are the free sheet's in HSE06, each moved as spin–orbit coupling moves r²SCAN's. The code is our DFT code, but for the crystal, the spin–orbit shifts and the glass's ε∞, which are VASP's.", "check_against_measurements": {"summary": "This method failed its check, against 20 barriers for holes by photoemission on MoS₂ and WS₂ of one or more layers. A change of insulator was 1.31 eV off (root mean square), where 0.5 was allowed and predicting no change gives 1.28. The values were 1.0 eV off, and the worst, one each of TiO₂ and ZnO, 2.5 eV. Three changes of channel on silica were 0.95 eV off, against 0.57. Six conduction edges by internal photoemission were from 0.4 eV too low to 1.4 eV too high. These figures are from before hydrogen was tethered to the anions in the melt. The channel's gap, which the barrier for electrons subtracts, is unchecked, as are the density, the permittivity and the bonds.", "properties": {}}, "caveats": ["The barriers rest on the dipoles of the film's faces, which the potential and the assumed amount of hydrogen set, and the standard errors leave that out. The potential feels no long-range field, and nothing keeps a film unpolarised. So a stack's barriers are for the film's middle, between faces whose own can differ by 2 eV. An insulator that is grown on a sheet may meet it quite differently, and its screening of the sheet's gap isn't included.", "A stack has a gap if r²SCAN gives it over 0.3 eV at its one k-point. The others are averaged in, and the mean is unsound if they are the majority.", "By our own rule, a cell is partly crystallised if its cations' strongest Bragg peak is over half a perfect crystal's. Glassy ones have 0.15 to 0.4 of it, and some lie between.", "The hybrid's gaps of these glasses can miss those of real films by about 2 eV either way. Silica's is 9.9 eV against a measured 8.9 (Afanas'ev and Stesmans, 2000).", "The quick quench leaves defects in some films, such as molecules of water, or silicon with under four anions."], "against_photoemission": "This very pair wasn't compared. In the check's SiO₂ on multilayer MoTe₂, the insulator's conduction edge over the channel's valence edge is 0.28 eV below one group's measured value. This design may miss by another amount.", "this_stack": {"electron_barrier_ev": 2.547, "hole_barrier_ev": 3.433, "r2scan_gap_at_one_k_point_ev": 1.529}, "mean_of_all_stacks": {"electron_barrier_ev": 2.613, "hole_barrier_ev": 3.368, "percent_with_a_gap": 100.0}, "partly_crystallised": false, "strongest_bragg_peak_of_the_cations": 0.194, "closest_pair_across_without_hydrogen": {"atoms": "Te–O", "angstrom": 3.08}, "hydrogens_on_no_anion": 0, "oxygens_with_two_or_more_hydrogens": 1, "silicons_with_under_four_anions": 0, "quench_ps": 14.7, "structure_from_learned_potential": {"lattice_angstrom": [[12.271, 0.0, 0.0], [-6.135, 10.627, 0.0], [0.0, 0.0, 27.424]], "sites_fractional": [["Mo", 0.1547, 0.6439, 0.0674], ["Te", 0.8216, 0.3087, 0.001], ["Te", 0.8216, 0.3083, 0.1317], ["Mo", 0.3209, 0.9758, 0.0664], ["Te", 0.9886, 0.6416, 0.0011], ["Te", 0.9867, 0.6432, 0.1324], ["Mo", 0.1558, 0.1427, 0.0652], ["Te", 0.8211, 0.8081, 0.9998], ["Te", 0.8184, 0.8063, 0.1295], ["Mo", 0.3221, 0.4758, 0.0667], ["Te", 0.9874, 0.1416, 0.0008], ["Te", 0.9889, 0.141, 0.1301], ["Mo", 0.4886, 0.8093, 0.0664], ["Te", 0.1555, 0.4785, 0.0024], ["Te", 0.155, 0.4753, 0.1321], ["Mo", 0.4874, 0.3091, 0.0658], ["Te", 0.1551, 0.9751, 0.0001], ["Te", 0.1533, 0.9765, 0.1313], ["Mo", 0.6531, 0.6406, 0.065], ["Te", 0.3218, 0.3104, 0.9999], ["Te", 0.3207, 0.3078, 0.1316], ["Mo", 0.8205, 0.975, 0.0652], ["Te", 0.4865, 0.642, 0.0003], ["Te", 0.4893, 0.6424, 0.1316], ["Mo", 0.6545, 0.1419, 0.0663], ["Te", 0.3206, 0.8085, 0.0014], ["Te", 0.3228, 0.8107, 0.1322], ["Mo", 0.8217, 0.4759, 0.0665], ["Te", 0.4872, 0.1412, 0.0009], ["Te", 0.4879, 0.143, 0.1314], ["Mo", 0.9878, 0.8086, 0.0656], ["Te", 0.6552, 0.4745, 0.0002], ["Te", 0.6538, 0.4757, 0.1313], ["Mo", 0.9883, 0.3091, 0.0663], ["Te", 0.6533, 0.9754, 0.0001], ["Te", 0.6562, 0.9759, 0.1316], ["La", 0.7316, 0.5991, 0.3292], ["O", 0.6697, 0.3339, 0.4694], ["O", 0.3303, 0.2286, 0.2886], ["O", 0.949, 0.9514, 0.6065], ["Si", 0.2892, 0.797, 0.5744], ["O", 0.8841, 0.1275, 0.2355], ["Si", 0.1859, 0.1812, 0.2971], ["La", 0.2144, 0.7052, 0.7064], ["La", 0.2056, 0.8757, 0.3509], ["O", 0.6359, 0.7859, 0.4387], ["Si", 0.8446, 0.3442, 0.6951], ["La", 0.8186, 0.4922, 0.5279], ["Si", 0.9512, 0.7799, 0.7255], ["Si", 0.329, 0.5954, 0.8247], ["Si", 0.0815, 0.556, 0.8393], ["O", 0.9145, 0.0264, 0.3088], ["O", 0.2002, 0.3307, 0.6455], ["O", 0.6621, 0.9347, 0.6716], ["O", 0.3429, 0.2433, 0.3998], ["La", 0.8875, 0.0402, 0.6595], ["O", 0.6606, 0.7531, 0.3441], ["Si", 0.9259, 0.2969, 0.593], ["O", 0.9496, 0.7482, 0.7862], ["O", 0.9411, 0.829, 0.317], ["O", 0.2162, 0.1291, 0.5994], ["O", 0.8817, 0.6295, 0.6066], ["O", 0.2776, 0.9164, 0.5526], ["Si", 0.4992, 0.2192, 0.8433], ["La", 0.5154, 0.7364, 0.6215], ["O", 0.2695, 0.5561, 0.7713], ["O", 0.3725, 0.7344, 0.4679], ["Si", 0.3546, 0.1854, 0.7526], ["O", 0.5048, 0.291, 0.8936], ["O", 0.9077, 0.1602, 0.8451], ["O", 0.5823, 0.1363, 0.4085], ["O", 0.9182, 0.3447, 0.7436], ["Si", 0.1901, 0.4566, 0.6273], ["La", 0.1591, 0.7993, 0.4761], ["O", 0.5521, 0.1752, 0.6285], ["O", 0.8999, 0.5601, 0.358], ["O", 0.8451, 0.3395, 0.5624], ["O", 0.3694, 0.5027, 0.8512], ["O", 0.5983, 0.9352, 0.7662], ["O", 0.4592, 0.5428, 0.5041], ["Si", 0.9214, 0.6292, 0.4091], ["O", 0.0944, 0.3184, 0.9078], ["La", 0.768, 0.1825, 0.7949], ["La", 0.1398, 0.3538, 0.7344], ["Si", 0.5516, 0.1657, 0.6853], ["O", 0.13, 0.0503, 0.3337], ["O", 0.826, 0.6654, 0.2474], ["O", 0.156, 0.5053, 0.6763], ["O", 0.5063, 0.0218, 0.7037], ["O", 0.4159, 0.346, 0.6216], ["O", 0.0353, 0.2731, 0.4821], ["Si", 0.0377, 0.2896, 0.853], ["O", 0.4337, 0.2621, 0.8008], ["La", 0.8811, 0.2116, 0.3146], ["Si", 0.9755, 0.9623, 0.3439], ["O", 0.5705, 0.5759, 0.5914], ["O", 0.1951, 0.677, 0.5404], ["O", 0.4277, 0.9998, 0.3415], ["O", 0.5891, 0.9779, 0.8534], ["Si", 0.9361, 0.802, 0.2572], ["O", 0.4546, 0.7357, 0.8262], ["O", 0.6951, 0.2464, 0.7099], ["O", 0.2345, 0.5157, 0.427], ["La", 0.243, 0.5113, 0.5144], ["Si", 0.653, 0.1963, 0.4609], ["O", 0.8882, 0.2822, 0.6523], ["Si", 0.5518, 0.919, 0.7077], ["O", 0.1583, 0.1323, 0.4596], ["O", 0.866, 0.4802, 0.6802], ["La", 0.4909, 0.2453, 0.3328], ["O", 0.0747, 0.7891, 0.7015], ["O", 0.9484, 0.9101, 0.724], ["O", 0.5921, 0.3821, 0.5584], ["La", 0.8463, 0.8226, 0.4611], ["O", 0.629, 0.2318, 0.8259], ["O", 0.5743, 0.4289, 0.3726], ["Si", 0.2691, 0.2783, 0.6038], ["O", 0.2648, 0.9979, 0.4263], ["O", 0.8551, 0.3685, 0.2644], ["La", 0.048, 0.1071, 0.5333], ["O", 0.2217, 0.6039, 0.8596], ["La", 0.5732, 0.8948, 0.4913], ["Si", 0.5603, 0.4393, 0.6049], ["O", 0.3924, 0.2029, 0.4857], ["Si", 0.4991, 0.8777, 0.8121], ["O", 0.4331, 0.6846, 0.3794], ["Si", 0.3184, 0.6673, 0.4145], ["O", 0.8509, 0.0371, 0.4806], ["O", 0.6247, 0.7718, 0.5445], ["O", 0.9246, 0.166, 0.5856], ["O", 0.9362, 0.9522, 0.3981], ["Si", 0.8103, 0.5653, 0.6567], ["O", 0.3916, 0.0689, 0.8546], ["O", 0.1629, 0.8627, 0.8342], ["O", 0.6537, 0.3952, 0.28], ["O", 0.7911, 0.2111, 0.4599], ["O", 0.0835, 0.828, 0.2525], ["O", 0.3729, 0.8858, 0.7982], ["O", 0.5856, 0.9242, 0.3857], ["O", 0.674, 0.1228, 0.3253], ["La", 0.4463, 0.1413, 0.5567], ["O", 0.2409, 0.2101, 0.7407], ["O", 0.1396, 0.2875, 0.8164], ["O", 0.0357, 0.7794, 0.4066], ["O", 0.1415, 0.271, 0.3235], ["O", 0.9405, 0.195, 0.3971], ["O", 0.2773, 0.0333, 0.7699], ["O", 0.0083, 0.6264, 0.864], ["O", 0.7013, 0.6139, 0.5085], ["O", 0.9192, 0.9119, 0.2294], ["O", 0.6586, 0.4725, 0.6498], ["O", 0.9711, 0.1421, 0.7368], ["La", 0.0631, 0.8557, 0.6014], ["O", 0.0947, 0.6379, 0.7875], ["Si", 0.952, 0.0507, 0.2491], ["O", 0.8268, 0.6686, 0.6984], ["O", 0.7916, 0.636, 0.4181], ["La", 0.0504, 0.0624, 0.7844], ["O", 0.1057, 0.1321, 0.2462], ["Si", 0.0471, 0.7255, 0.8175], ["La", 0.1652, 0.2955, 0.4064], ["Si", 0.5854, 0.784, 0.3831], ["Si", 0.3042, 0.9642, 0.8152], ["O", 0.2361, 0.323, 0.5534], ["O", 0.241, 0.7333, 0.3938], ["La", 0.5414, 0.4225, 0.4515], ["Si", 0.2872, 0.1352, 0.4428], ["O", 0.4542, 0.2025, 0.7109], ["O", 0.0232, 0.8608, 0.5187], ["Si", 0.9009, 0.1751, 0.455], ["O", 0.0036, 0.404, 0.8381], ["O", 0.435, 0.7804, 0.6983], ["O", 0.9583, 0.5881, 0.4615], ["O", 0.5701, 0.0923, 0.5024], ["Si", 0.5899, 0.6271, 0.533], ["O", 0.3182, 0.5622, 0.6029], ["O", 0.2343, 0.7775, 0.6293], ["O", 0.0757, 0.4128, 0.5884], ["Si", 0.565, 0.0369, 0.3634], ["O", 0.4371, 0.8317, 0.5717], ["H", 0.849, 0.353, 0.2297], ["H", 0.1008, 0.7937, 0.2239], ["H", 0.6457, 0.415, 0.2467], ["H", 0.7853, 0.3856, 0.2724], ["H", 0.5708, 0.3769, 0.8979], ["H", 0.3243, 0.4167, 0.8396], ["H", 0.1846, 0.372, 0.9095], ["H", 0.5676, 0.9678, 0.8875]]}, "structure_after_r2scan": {"lattice_angstrom": [[12.271, 0.0, 0.0], [-6.135, 10.627, 0.0], [0.0, 0.0, 27.424]], "sites_fractional": [["Mo", 0.1358, 0.6255, 0.0659], ["Te", 0.8026, 0.2885, 0.9988], ["Te", 0.8026, 0.2878, 0.1306], ["Mo", 0.3042, 0.9547, 0.0644], ["Te", 0.969, 0.6218, 0.9994], ["Te", 0.9677, 0.6227, 0.1313], ["Mo", 0.1371, 0.1231, 0.0633], ["Te", 0.801, 0.7872, 0.9981], ["Te", 0.7985, 0.7855, 0.1298], ["Mo", 0.3028, 0.455, 0.0648], ["Te", 0.9666, 0.1194, 0.999], ["Te", 0.9701, 0.12, 0.1285], ["Mo", 0.467, 0.7875, 0.0648], ["Te", 0.1352, 0.4593, 0.0013], ["Te", 0.135, 0.4548, 0.1304], ["Mo", 0.4676, 0.2871, 0.064], ["Te", 0.1356, 0.9536, 0.9989], ["Te", 0.1359, 0.9557, 0.1286], ["Mo", 0.6343, 0.6219, 0.0639], ["Te", 0.303, 0.2898, 0.9981], ["Te", 0.302, 0.2877, 0.1302], ["Mo", 0.8009, 0.9524, 0.0642], ["Te", 0.4673, 0.6217, 0.9987], ["Te", 0.4686, 0.6213, 0.1303], ["Mo", 0.6358, 0.1227, 0.0648], ["Te", 0.3016, 0.788, 0.9989], ["Te", 0.3032, 0.7901, 0.1313], ["Mo", 0.8038, 0.455, 0.065], ["Te", 0.4693, 0.1208, 0.9987], ["Te", 0.469, 0.1224, 0.1303], ["Mo", 0.9659, 0.7866, 0.0644], ["Te", 0.6369, 0.4553, 0.9997], ["Te", 0.6345, 0.4545, 0.1297], ["Mo", 0.9675, 0.2871, 0.0646], ["Te", 0.6337, 0.9546, 0.9993], ["Te", 0.6359, 0.9548, 0.1302], ["La", 0.7385, 0.6068, 0.3295], ["O", 0.6783, 0.3413, 0.4702], ["O", 0.3364, 0.2284, 0.2878], ["O", 0.9636, 0.9645, 0.6073], ["Si", 0.2923, 0.8004, 0.5748], ["O", 0.8902, 0.1349, 0.2367], ["Si", 0.1928, 0.185, 0.2969], ["La", 0.2166, 0.7066, 0.7071], ["La", 0.2096, 0.882, 0.3502], ["O", 0.6416, 0.7948, 0.4395], ["Si", 0.8485, 0.347, 0.6967], ["La", 0.8244, 0.4998, 0.5285], ["Si", 0.9529, 0.7792, 0.7276], ["Si", 0.3354, 0.5988, 0.8234], ["Si", 0.0861, 0.5548, 0.8406], ["O", 0.9202, 0.0326, 0.3092], ["O", 0.2023, 0.3333, 0.6448], ["O", 0.6654, 0.9388, 0.6719], ["O", 0.3494, 0.2502, 0.3997], ["La", 0.8911, 0.0456, 0.6593], ["O", 0.6699, 0.7635, 0.3451], ["Si", 0.9267, 0.3009, 0.5937], ["O", 0.9469, 0.74, 0.7875], ["O", 0.9466, 0.8352, 0.3175], ["O", 0.2299, 0.139, 0.5971], ["O", 0.8875, 0.6327, 0.6076], ["O", 0.2816, 0.9208, 0.5533], ["Si", 0.4947, 0.2181, 0.8449], ["La", 0.5167, 0.7404, 0.6222], ["O", 0.2743, 0.5611, 0.7701], ["O", 0.3769, 0.7456, 0.4674], ["Si", 0.356, 0.1865, 0.7532], ["O", 0.498, 0.2889, 0.8951], ["O", 0.9111, 0.1574, 0.8426], ["O", 0.5834, 0.1427, 0.4098], ["O", 0.9205, 0.3468, 0.7456], ["Si", 0.1911, 0.4594, 0.6274], ["La", 0.1668, 0.8047, 0.4751], ["O", 0.5579, 0.1851, 0.6291], ["O", 0.9032, 0.5634, 0.3588], ["O", 0.845, 0.3433, 0.5636], ["O", 0.3813, 0.5075, 0.8472], ["O", 0.6019, 0.9429, 0.7663], ["O", 0.4647, 0.5499, 0.5045], ["Si", 0.9263, 0.6336, 0.4097], ["O", 0.0898, 0.2993, 0.909], ["La", 0.7683, 0.1895, 0.7975], ["La", 0.1494, 0.3568, 0.7346], ["Si", 0.5554, 0.1708, 0.6859], ["O", 0.1352, 0.0563, 0.3346], ["O", 0.8367, 0.6721, 0.2483], ["O", 0.1561, 0.5052, 0.6769], ["O", 0.5082, 0.0254, 0.7026], ["O", 0.4215, 0.3573, 0.6238], ["O", 0.0413, 0.2821, 0.4816], ["Si", 0.0398, 0.286, 0.8534], ["O", 0.4305, 0.2614, 0.8022], ["La", 0.8833, 0.2171, 0.3143], ["Si", 0.9805, 0.9686, 0.3444], ["O", 0.5774, 0.5836, 0.5921], ["O", 0.198, 0.6806, 0.5407], ["O", 0.4308, 0.0055, 0.3421], ["O", 0.5908, 0.9808, 0.8539], ["Si", 0.9437, 0.8107, 0.2574], ["O", 0.4605, 0.7396, 0.8251], ["O", 0.6984, 0.2493, 0.7111], ["O", 0.2442, 0.524, 0.4271], ["La", 0.2474, 0.5174, 0.5144], ["Si", 0.6577, 0.2022, 0.4616], ["O", 0.8919, 0.2857, 0.6534], ["Si", 0.5549, 0.9241, 0.7079], ["O", 0.1656, 0.1404, 0.4601], ["O", 0.8709, 0.4832, 0.6813], ["La", 0.5013, 0.254, 0.3317], ["O", 0.0779, 0.7907, 0.7042], ["O", 0.9486, 0.9087, 0.7272], ["O", 0.594, 0.388, 0.5584], ["La", 0.8529, 0.828, 0.4614], ["O", 0.6258, 0.2328, 0.8276], ["O", 0.5814, 0.4357, 0.3727], ["Si", 0.2768, 0.2865, 0.6036], ["O", 0.2691, 0.0036, 0.4267], ["O", 0.8643, 0.379, 0.2647], ["La", 0.0552, 0.1177, 0.5336], ["O", 0.2276, 0.6028, 0.8593], ["La", 0.5785, 0.9025, 0.492], ["Si", 0.5654, 0.446, 0.6055], ["O", 0.4002, 0.2097, 0.4855], ["Si", 0.5025, 0.8817, 0.8121], ["O", 0.4409, 0.6957, 0.3791], ["Si", 0.3251, 0.676, 0.4141], ["O", 0.8621, 0.0446, 0.4809], ["O", 0.6293, 0.7786, 0.5453], ["O", 0.9245, 0.1695, 0.5856], ["O", 0.9421, 0.9585, 0.3987], ["Si", 0.815, 0.5677, 0.6575], ["O", 0.3878, 0.0675, 0.8554], ["O", 0.1634, 0.8598, 0.8333], ["O", 0.6618, 0.405, 0.2793], ["O", 0.7935, 0.211, 0.4596], ["O", 0.0942, 0.8461, 0.2529], ["O", 0.3753, 0.8878, 0.798], ["O", 0.5945, 0.9351, 0.3857], ["O", 0.6762, 0.1364, 0.3262], ["La", 0.4493, 0.1467, 0.5576], ["O", 0.2438, 0.2127, 0.7402], ["O", 0.1451, 0.2914, 0.8167], ["O", 0.0402, 0.784, 0.4067], ["O", 0.1526, 0.2786, 0.3229], ["O", 0.9469, 0.2009, 0.3966], ["O", 0.2787, 0.034, 0.7697], ["O", 0.0125, 0.6247, 0.8651], ["O", 0.7073, 0.6212, 0.5092], ["O", 0.9202, 0.9164, 0.2294], ["O", 0.6636, 0.4758, 0.6501], ["O", 0.979, 0.1475, 0.7343], ["La", 0.0676, 0.8583, 0.6009], ["O", 0.0963, 0.6341, 0.7881], ["Si", 0.9567, 0.0562, 0.2494], ["O", 0.8299, 0.6702, 0.6992], ["O", 0.7968, 0.6412, 0.419], ["La", 0.0506, 0.065, 0.7849], ["O", 0.1104, 0.1338, 0.2465], ["Si", 0.0478, 0.7214, 0.8181], ["La", 0.1728, 0.3029, 0.4052], ["Si", 0.5934, 0.7944, 0.3835], ["Si", 0.3039, 0.964, 0.8151], ["O", 0.2431, 0.3319, 0.5533], ["O", 0.2438, 0.7372, 0.393], ["La", 0.5466, 0.4276, 0.4518], ["Si", 0.2938, 0.142, 0.4427], ["O", 0.4586, 0.207, 0.7123], ["O", 0.0263, 0.8585, 0.5196], ["Si", 0.9076, 0.1812, 0.4545], ["O", 0.0071, 0.4023, 0.8415], ["O", 0.4385, 0.7845, 0.6992], ["O", 0.9646, 0.5932, 0.4619], ["O", 0.5751, 0.0993, 0.5036], ["Si", 0.5953, 0.6341, 0.5336], ["O", 0.3198, 0.5666, 0.6038], ["O", 0.2372, 0.7804, 0.6297], ["O", 0.077, 0.4157, 0.5883], ["Si", 0.5689, 0.0454, 0.3642], ["O", 0.4398, 0.8349, 0.5718], ["H", 0.8601, 0.3658, 0.2298], ["H", 0.1302, 0.8662, 0.2205], ["H", 0.6579, 0.4279, 0.2459], ["H", 0.7955, 0.3979, 0.2723], ["H", 0.566, 0.3727, 0.9012], ["H", 0.3301, 0.4194, 0.839], ["H", 0.1793, 0.353, 0.9132], ["H", 0.572, 0.9691, 0.8883]]}, "definitions": "The barrier for holes is the channel's valence edge less the insulator's, and that for electrons is the insulator's conduction edge less the channel's. By our own rule, the glass's valence edge passes over one filled level for every 20 anions, which in oxides usually puts it 0.2 to 0.7 eV under the highest, and with nitrogen can put it further. Its conduction edge passes over up to as many empty levels that are spread over fewer than ten atoms.", "run_times": ["r²SCAN and HSE06 on the channel in our DFT code, 2 runs (3 to 12 atoms): 17 to 235 s each on 16 vCPUs (AMD EPYC, Intel Xeon).", "melt, quench and vibrations of the glass with PET-MAD, 6 runs (112 atoms): 1,949 to 2,708 s each on 4 vCPUs (AMD EPYC).", "r²SCAN relaxation of the glass in our DFT code, 6 runs (112 atoms): 209 to 543 s each on 16 vCPUs (AMD EPYC).", "levels of the glass in our DFT code, once with HSE06 and twice with dielectric-dependent PBE0, 6 runs (112 atoms): 307 to 638 s each on 16 vCPUs (AMD EPYC).", "melt and quench of the film with PET-MAD, 16 runs (152 atoms): 1,329 to 2,670 s each on 4 vCPUs (AMD EPYC, Intel Xeon).", "relaxation of the sheet on the film with PET-MAD and D3, 16 runs (188 atoms): 580 to 954 s each on 4 vCPUs (AMD EPYC).", "r²SCAN+rVV10 relaxation of the stack in our DFT code, 16 runs (188 atoms): 109 to 526 s each on 16 vCPUs (AMD EPYC, Intel Xeon)."]}